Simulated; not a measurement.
{"formula": "BaPd4B", "space_group": "Pnma", "property": "orbital make-up of the electronic states", "method": {"name": "r²SCAN, with Löwdin's projections of the states", "program": "our DFT code", "known_error": "In our tests on 61 crystals, our DFT code and VASP agreed within 0.05 eV on a centre and 1 point on a share nine times in ten, but another choice of orbitals often changes a share by 10 to 60% of itself, and typically moves a centre by 0.1 eV, or by 0.3 for an early metal's d and 0.7 for a metal's p."}, "notes": ["Our DFT code projects the states on free atoms' orbitals, made orthogonal by Löwdin's method, and our own script averages over energy, so counts and shares are approximate.", "A shell's centre is the mean energy of the middle 80% of its filled states, over all its element's atoms, and its marks are the means around their 10% and 90% points. Its count includes its share of the bonds, so a formally empty shell has one too.", "Energies are from the Fermi level, and states are counted down to −12 eV, or −17 for Ba 5p and B 2p. A shell may have gaps between its marks, so its centre is a mean and needn't be a level. Weight in a distant band can pull a mark far out, and the centre too.", "Densities of states are of both spins, and are converged to about 5%, except beside narrow peaks and in dips. Those at the Fermi level are averaged over about 0.1 eV, so beside a steep edge they take in its tail.", "The rest of the states lies in shells that aren't named, such as most elements' outer s, or in no orbital, as between the atoms. Most metals' empty p shells aren't projected on, so their neighbours' counts and shares take in part of that weight.", "The empty d shell of Ba is projected on for the shares, and not for the counts.", "The d shell of Ba is wide enough to take in part of the neighbours' states, so its weight at the Fermi level can be too high.", "These states are calculated without spin–orbit coupling, which would split Ba 5p."], "values": {"filled_shells": {"Ba 5p": {"electrons_per_atom": 5.9, "centre_eV": -13.38, "lower_mark_eV": -13.8, "upper_mark_eV": -11.9}, "Pd 4d": {"electrons_per_atom": 9.3, "centre_eV": -3.0, "lower_mark_eV": -4.9, "upper_mark_eV": -1.4}, "B 2p": {"electrons_per_atom": 2.3, "centre_eV": -4.47, "lower_mark_eV": -5.9, "upper_mark_eV": -1.0}}, "states_at_the_fermi_level_per_eV_per_atom": 0.22, "mean_states_per_eV_per_atom_in_ranges_from_the_fermi_level": {"−1.5 to 0 eV": 0.61, "−0.3 to 0 eV": 0.25, "0 to 0.3 eV": 0.27, "0 to 1.5 eV": 0.35}, "shares_at_the_fermi_level_percent": {"Pd 4d": 36, "B 2p": 20, "Ba 5d": 14, "the rest": 30}, "states_at_the_fermi_level_per_eV_per_atom_of_its_element": {"Ba 5d": 0.19, "Pd 4d": 0.12, "B 2p": 0.27}}, "structure": {"cell": {"a": 6.14, "b": 5.642, "c": 12.064}, "sites": [["Ba", "4c", 0.1862, 0.25, 0.1645], ["Pd", "4c", 0.1077, 0.25, 0.7323], ["Pd", "4c", 0.4364, 0.25, 0.5595], ["Pd", "8d", 0.1664, 0.506, 0.4185], ["B", "4c", 0.097, 0.25, 0.5517]], "relaxed_in": "r²SCAN", "starting_structure": "a calculated one from the Materials Project"}, "ground_state": {"method": "r²SCAN", "program": "our DFT code", "energy_above_hull_meV_per_atom": 0, "magnetic_order": "none"}, "notes_on_the_results": {"notes": ["Within 1.5 eV of the Fermi level the density of states, per eV and atom and averaged over about 0.1 eV, is highest (1.33) at the lower end of that range. Within 1.5 eV of the Fermi level it is lowest (0.19) at −0.55 eV."]}, "run_times": {"this_property": ["Our DFT code, r²SCAN single point with density of states, 2 runs (24 atoms, 126 k-points, 792-point k-mesh for the density of states): 91 s to 1.9 min each on 16 vCPUs (AMD EPYC).", "Of these, the runs added for the analysis of the shells (methods run: r²SCAN) used 31 vCPU-minutes.", "Of these, the runs added for the analysis of the Fermi level (methods run: r²SCAN) used 24 vCPU-minutes.", "A calculation may also rest on runs that weren't added for it."]}}